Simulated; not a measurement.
{"formula": "AgMnAs2O7", "space_group": "C2", "property": "piezoelectric response", "method": {"name": "r²SCAN+U (U = 1.7 eV on Mn), from the Berry phases and stresses of strained cells, the Born charges and the vibrations at Γ, at 0 K, with those charges from Berry phases, and with the electronic permittivity in HSE06, in its magnetic order", "program": "dft", "known_error": "In our tests of r²SCAN on three crystals like wurtzite, d₃₃ was 2 to 20% from the measured one, and a soft crystal's coefficients, or those whose electrons' and atoms' parts largely cancel, can be much further off; none of those tests was on a magnet."}, "notes": ["Perturbation theory here doesn't take r²SCAN with spin, so the electronic permittivity, on which k² and g rest in part, is HSE06's. In our tests HSE06's electronic permittivity was 5% below the measured one in MnO, and 7 to 25% below PBEsol+U's in four oxides.", "The coefficients are the independent ones of one domain, in Voigt's notation, with x along a and y in the plane of a and b. e is for a held strain, and d for a free crystal. Both change sign in the inverted crystal.", "The remaining notes are on the crystal's structure and ground state.", "In our tests on oxides, the gap in r²SCAN with a U missed measured ones by 0.5 eV on average, and was about as often too wide as too narrow.", "r²SCAN+U can choose the wrong magnetic order, or give one to a crystal that really has none."], "caution": "Some of these results are doubtful; see the notes after them.", "structure": {"cell": {"a": 6.847, "b": 8.619, "c": 4.747, "beta": 98.81}, "sites": [["Ag", "2a", 0, 0, 0], ["Mn", "2a", 0, 0.3879, 0], ["As", "4c", 0.2195, 0.7268, 0.4156], ["O", "2b", 0, 0.8094, 0.5], ["O", "4c", 0.1262, 0.2165, 0.2759], ["O", "4c", 0.1741, 0.5605, 0.2444], ["O", "4c", 0.2203, 0.3755, 0.7938]], "relaxed_in": "r²SCAN+U (U = 1.7 eV on Mn)", "starting_structure": "a calculated one from the Open Quantum Materials Database"}, "values": {"largest_longitudinal_e_C_per_m2": null, "largest_longitudinal_d_pC_per_N": null, "largest_shear_d_pC_per_N": null, "size_of_hydrostatic_d_pC_per_N": null, "largest_longitudinal_g_mV_m_per_N": null, "largest_thickness_coupling_k2_percent": null, "largest_shear_thickness_coupling_k2_percent": null, "largest_clamped_film_e31f_C_per_m2": null, "largest_harvesting_figure_GPa": null, "e_C_per_m2": null, "d_pC_per_N": null}, "ground_state": {"method": "r²SCAN+U", "program": "dft", "energy_above_hull_meV_per_atom": 24, "magnetic_order": "antiferromagnetic", "kind_of_order_is_decided_in_this_method": false}, "notes_on_the_results": {"notes": ["The numbers that follow are only as calculated, and are too unsure to count as results. With the atoms free, the lowest eigenvalue of the elastic constants, which counts a shear's constant twice, is 1.0 GPa, which is within its error of zero, so the calculation can't tell whether the crystal is mechanically stable.", "Piezoelectric stress coefficients, with x along a and y in the plane of a and b: e₁₄ = −0.34, e₁₆ = −0.44, e₂₁ = 0.26, e₂₂ = −0.06, e₂₃ = 0.08, e₂₅ = −0.57, e₃₄ = 0.60 and e₃₆ = 0.29 C/m². Strain coefficients, for a free crystal, as calculated but too unsure to count: d₁₄ = −728, d₁₆ = −848, d₂₁ = 0.4, d₂₂ = 1.0, d₂₃ = 0.6, d₂₅ = −9.1, d₃₄ = 803 and d₃₆ = 922 pC/N.", "Elastic constants, with the atoms free and no field: C₁₁ = 203, C₁₂ = 61.7, C₁₃ = 86.5, C₂₂ = 120, C₂₃ = 83.0, C₃₃ = 159, C₄₄ = 20.7, C₅₅ = 65.6, C₆₆ = 15.4, C₁₅ = −7.6, C₂₅ = 27.6, C₃₅ = 13.8 and C₄₆ = −17.3 GPa.", "The longitudinal e is largest in size along (x, y, z) = (−0.24, 0.57, 0.79), at +0.55 C/m². Of that, −0.04 comes from the electrons with the atoms held, and +0.59 from the atoms' shifts, to which the vibration at 697 cm⁻¹ (88% O and 12% As, by kinetic energy) gives +0.43.", "A plate's most nearly longitudinal thickness vibration has a coupling k² of up to 2.0%, with the plate's normal along (x, y, z) = (−0.19, 0.64, 0.75). Along it, the static permittivity with the cell held is 11.7, and the stiffness against stretching is 135 GPa. A shear thickness vibration's k² is up to 23.1%, with the normal along (x, y, z) = (0.88, 0.00, 0.47). Its motion is along (x, y, z) = (0.00, 1.00, 0.00), with an e of 0.23 C/m² in size and a stiffness at zero field of 2.2 GPa. The static permittivity along that normal is 9.3.", "In a film that its substrate holds in the plane, the transverse coefficient e₃₁,f, which is the charge on its faces for a stretch in the plane, is up to 1.33 C/m² in size, with the film's normal along (x, y, z) = (−0.18, 0.98, 0.12). With that normal, e₃₁,f is +1.33 C/m² for a stretch along (x, y, z) = (0.93, 0.21, −0.31), against −0.21 for one across that. Of the +1.33, +0.54 comes from the electrons with the atoms held, and +0.79 from the atoms' shifts, to which the vibration at 226 cm⁻¹ (45% Mn, 43% O and 11% As, by kinetic energy) gives +0.55. Its square over the permittivity is too unsure to count as a result, since a small error in the forces would change that by more than a quarter.", "The strain coefficients d are too unsure to count one by one, since together they would change by more than a quarter with C₁₁, C₂₂, … C₆₆ each 1 GPa stiffer and the vibrations stiffer by their likely error. Most of that change comes from the elastic constants. So stiffened, the largest longitudinal d would be 83.2 pC/N, a plate's largest voltage coefficient g would be 525 mV m/N and the largest shear coefficient would be 425 pC/N. The hydrostatic coefficient, which is the polarisation that an equal pressure on all sides gives, is less sensitive, and is 1.9 pC/N in size. For a field along the polar axis, in whichever sense gives the larger result, the least of the three principal strain coefficients is −4.1 pC/N.", "Those oversensitive figures came out as follows: e₃₁,f²/ε 20.0 GPa, the largest longitudinal d 327.9 pC/N, a plate's largest g 1180.2 mV m/N and the largest shear coefficient 1656.1 pC/N.", "A comparison in PBEsol, with a U of 3.9 eV on Mn, on the crystal relaxed again, gave no result. In PBEsol+U the crystal has no gap, so it screens a steady field completely. That relaxation, and any run in PBEsol with phonons or Berry phases, count in this record's times, but not in its values.", "The remaining notes are on the crystal's structure and ground state.", "The magnetic order is undecided, since the lowest states are too close to rank with confidence.", "The gap depends on the order: in r²SCAN+U and on the same k-points, another state, with a net moment of 4.0 μB per formula unit, has a gap that is 0.20 eV narrower."]}, "run_times": {"this_property": ["r²SCAN+U finite-difference Γ-point phonons with their ground state (22 atoms, 144 k-points, spin-polarised): 12 min on 16 vCPUs (AMD EPYC).", "r²SCAN+U single point with Berry-phase polarisation, 43 runs (22 atoms, spin-polarised): from 17 s (6×6×6 k-mesh) to 3.2 min (7×7×7 k-mesh) on 16 vCPUs, summing to 64 min.", "HSE06 single point (22 atoms, 32 k-points, spin-polarised): 6.4 min on 16 vCPUs (Intel Xeon).", "HSE06 DFPT permittivity and Born charges with their ground state (22 atoms, 32 k-points, further k-points of its own for the field's response, spin-polarised): 7.0 min on 32 vCPUs (AMD EPYC).", "PBEsol+U single point, 4 runs (22 atoms, spin-polarised): from 9 s (24 k-points, light settings) to 23 s (36 k-points) on 4 vCPUs (AMD EPYC), summing to 60 s.", "PBEsol+U single point (22 atoms, 320 k-points, spin-polarised): 25 s on 16 vCPUs (AMD EPYC).", "PBEsol+U search for the lowest filling of the orbitals, 2 runs (22 atoms, 12 k-points, spin-polarised, light settings): 9 to 10 s each on 4 vCPUs (AMD EPYC).", "PBEsol+U relaxation, 2 runs (22 atoms, spin-polarised): 19 s (147 k-points, 2 steps) and 32 s (75 k-points, 9 steps) on 16 vCPUs (AMD EPYC).", "PBEsol+U single point with band energies (22 atoms, 320 k-points, bands at 222 k-points, spin-polarised): 1.7 min on 16 vCPUs (AMD EPYC).", "Together these used 26 vCPU-hours."]}}